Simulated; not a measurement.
{"formula": "Rb2Na2ZrTe4", "space_group": "C222", "property": "refractive index and optical absorption", "method": {"name": "r²SCAN+rVV10 by independent particles, moved to HSE06's gap, without excitons, local fields, phonons or spin–orbit coupling", "program": "dft", "known_error": "In our tests on 54 crystals with direct gaps over 1.2 eV, it missed the refractive index measured below the gap by 3% on average, while Abbe numbers were about a quarter too high, and absorption near the edge was often only half the measured."}, "notes": ["If p, d or f levels of Te form a band edge, spin–orbit coupling mixes them, which can brighten a weak or forbidden transition, though not one that parity forbids, and can shrink the spread between polarisations.", "The onsets share the error of HSE06's gap. In our tests on 150 semiconductors to which it gave 1 to 4 eV, HSE06 missed the measured gap by 0.3 eV on average, and was up to about 1 eV too narrow in ionic ones.", "Coordinates of k are in the reciprocal axes of the conventional cell.", "The remaining notes are on the crystal's structure and ground state.", "The gap in r²SCAN+rVV10 is typically 20 to 30% too narrow, by our tests."], "values": {"refractive_index_at_long_wavelengths": 2.17, "electronic_permittivity": 4.71, "refractive_index_at_589_nm": 2.4, "refractive_index_at_589_nm_by_polarisation": {"along a": 2.38, "along b": 2.49, "along c": 2.32}, "birefringence_at_long_wavelengths": 0.111, "birefringence_at_589_nm": 0.168, "abbe_number": null, "onset_of_direct_absorption_at_1_per_μm_eV": 2.57, "onset_above_band_gap_eV": 0.2, "onset_of_direct_absorption_at_10_per_μm_eV": 3.08, "direct_absorption_at_589_nm_per_μm": 0, "efficiency_of_an_ideal_solar_cell_0.5_μm_thick_by_direct_absorption_percent": 11.5}, "structure": {"cell": {"a": 7.065, "b": 14.867, "c": 7.008}, "sites": [["Rb", "4k", 0.25, 0.25, 0.2534], ["Na", "2a", 0, 0, 0], ["Na", "2c", 0.5, 0, 0.5], ["Zr", "2b", 0, 0.5, 0], ["Te", "8l", 0.2193, 0.3868, 0.78]], "relaxed_in": "r²SCAN+rVV10", "starting_structure": "a calculated one, made by putting other elements into a structure from the Materials Project or the Crystallography Open Database and relaxing it with the learned potential PET-OMat"}, "ground_state": {"method": "r²SCAN+rVV10", "program": "dft", "energy_above_hull_meV_per_atom": 60, "magnetic_order": "none"}, "notes_on_the_results": {"notes": ["Every transition is moved up by 0.44 eV, which makes the least direct gap 2.37 eV, as in HSE06. That is also its band gap.", "The transition across r²SCAN+rVV10's least direct gap, at the zone-boundary point k = (0, 0, 0.5), is weak: its Kane energy 2|p|²/m is 0.27 eV, as a mean over polarisations (0.80 along a, 0.00 along b and 0.00 along c). The first transition at that point whose mean Kane energy is 1 eV or more lies 1.25 eV higher.", "Some polarisation reaches 1 per μm at 2.40 eV, and at 2.78 eV all of them do, a spread of 0.39 eV. By axis, it is first reached at 2.40 eV along a, 2.78 eV along b and 2.76 eV along c.", "Up to 9 eV, the mean ε₂, smoothed by 0.1 eV, has peaks of 6.8 at 3.6 eV, 5.5 at 5.7 eV and 5.2 at 6.5 eV.", "The mean index rises by 0.2683 from 656 to 486 nm, for an Abbe number of 5.2, which doesn't count, since the crystal absorbs at or near those wavelengths.", "Sunlight (AM1.5G) offers 8.0 mA/cm² above the band gap of 2.37 eV, of which a film 500 nm thick on a mirror, with no reflection at its front, absorbs 6.1. With only the radiative loss of a perfect absorber with that gap, a film's efficiency would be 11.5%."]}, "run_times": {"this_property": ["HSE06 single point with band energies (9 atoms, 36 k-points, bands at 4 k-points): 36 s on 16 vCPUs (Intel Xeon).", "r²SCAN+rVV10 single point with independent-particle optics (9 atoms, 48 k-points, 123 bands, k·p interpolation between the k-points): 1.7 min on 4 vCPUs (Intel Xeon).", "r²SCAN+rVV10 single point with independent-particle optics (9 atoms, 48 k-points, 1 k-point for the optics, 26 empty bands): 66 s on 4 vCPUs (Intel Xeon).", "Together these used 21 vCPU-minutes."]}}